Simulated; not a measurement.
{"formula": "GeSiON2", "space_group": "P2_1", "property": "spin–orbit splittings at the band edges", "method": {"name": "r²SCAN with spin–orbit coupling", "program": "dft", "known_error": "In our tests on 11 semiconductors with no atom heavier than tellurium, r²SCAN's split-off energies were typically 5% under the measured ones (in Carrier and Wei, arXiv:cond-mat/0403409), while its gaps are usually too narrow, and its spin splittings have had only one test against measurement (Sakano et al., arXiv:1205.3005)."}, "notes": ["The bands, and so the gap, were made self-consistent with spin–orbit coupling, with no atom moved.", "Coordinates of k are in the reciprocal axes of the conventional cell.", "The remaining notes are on the crystal's structure and ground state.", "The gap in r²SCAN is typically 20 to 30% too narrow, by our tests."], "values": {"r²SCAN_gap_without_the_coupling_eV": 4.47, "r²SCAN_gap_with_the_coupling_eV": 4.47, "valence_top_at": "near k = (0.39, 0, −0.36)", "conduction_bottom_at": "Γ", "valence_spin_splitting_meV": 3, "conduction_spin_splitting_meV": 0, "conduction_spin_splitting_coefficient_α_eV_Å": "under 0.05"}, "structure": {"cell": {"a": 5.355, "b": 4.981, "c": 5.374, "beta": 116.65}, "sites": [["Ge", "2a", 0.0245, 0, 0.177], ["Si", "2a", 0.3326, 0.4985, 0.4774], ["O", "2a", 0.2353, 0.4326, 0.7171], ["N", "2a", 0.0929, 0.3566, 0.1696], ["N", "2a", 0.3498, 0.8371, 0.4203]], "relaxed_in": "r²SCAN", "starting_structure": "a calculated one from the Materials Project"}, "ground_state": {"method": "r²SCAN", "program": "dft", "energy_above_hull_meV_per_atom": 50, "magnetic_order": "none"}, "notes_on_the_results": {"notes": ["Without the coupling, neither edge is a threefold level that lies clear of the other bands, so no split-off energy is given.", "Spins at the valence edge: the band's two branches lie 3.2 meV apart. The edge lies 0.175 Å⁻¹ from the zone-boundary point k = (0.5, 0, −0.5), where time reversal makes them meet, and 4.4 meV higher than the band there. That is more than the splitting, so the edge has been moved by something else, and no linear coefficient describes it.", "Spins at the conduction edge: the band's two branches lie within 1 meV of each other. Near Γ they have no splitting that is linear in k, or one with a coefficient under 0.05 eV Å."]}, "run_times": {"this_property": ["r²SCAN+SOC single point with band energies (10 atoms, 72 k-points, with a search for the band edges over many further k-points): 27 s on 16 vCPUs (AMD EPYC)."]}}